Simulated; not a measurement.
{"material": "amorphous La₀.₇Ca₀.₃O₁.₃₅ on 4H-SiC", "family": "amorphous insulators on GaN and silicon carbide", "design": {"channel": "4H-SiC", "host": "La", "guest": "Ca", "share": 0.3, "nitrogen": 0}, "what": "one periodic stack of amorphous La₀.₇Ca₀.₃O₁.₃₅ and 4H-SiC(0001), with two interfaces", "formula": "Ca11La26C120H24O62Si120", "method": "Quenched from the melt with the learned potential PET-MAD, and partly relaxed in r²SCAN with the channel's inner planes held. The barriers use this stack's line-up, HSE06 edges for the channel, and dielectric-dependent PBE0 edges for the vibrating glass. The channel is two mirrored halves, whose backs are capped with hydrogen and face each other across a gap.", "check_against_measurements": {"summary": "Barriers for holes were compared with 18 photoemission values from three groups, mostly of simple oxides on GaN. A change of insulator within one group's values was 0.63 eV off, against 1.03 eV for predicting no change, but among the metal oxides alone it was hardly better than predicting no change. Barriers for electrons failed the same check (1.6 eV off, no better than no change), and oxynitrides, the interface's own dipole and the other properties are unchecked.", "properties": {"barrier for holes": {"bar": "missed, with an error in a change of 0.63 eV, where 0.5 was allowed and predicting no change gives 1.03", "least_change_taken_as_resolved": "0.65 eV"}}, "failed": {"barrier for electrons": "an error in a change of 1.63 eV, against a bar of 0.50 and 1.60 for predicting no change"}}, "known_limit": "Against 12 measured cases on GaN and SiC, ten of this method's conduction edges were within about 0.8 eV, as often high as low. MgO's was about 3 eV too low, and that of an oxide of Al and Ti 1.5 eV too high. So a change in the barrier for electrons between insulators was no better than predicting none.", "caveats": ["By our own rule, a cell is partly crystallised if its cations' strongest Bragg peak is over half a perfect crystal's. Glassy ones have 0.15 to 0.4 of it, and some lie between.", "The hybrid's gaps of these glasses can miss those of real films by about 2 eV either way. Silica's is 9.9 eV against a measured 8.9 (Afanas'ev and Stesmans, 2000), and MgO's barriers on GaN are 2.3 eV for holes and 0.1 for electrons, against a measured 1.2 and 2.8 (Supardan and colleagues, 2019)."], "quench_ps": 13.8, "partly_crystallised": false, "strongest_bragg_peak_of_the_cations": 0.403, "barriers_ev": {"electrons": -1.208, "holes": 3.009}, "r2scan_gap_at_one_k_point_ev": 1.338, "largest_force_left_ev_angstrom": 0.168, "structure_from_learned_potential": {"lattice_angstrom": [[9.228, 5.328, 0.0], [-9.228, 5.328, 0.0], [0.0, 0.0, 46.178]], "sites_fractional": [["Si", 0.0013, 0.5026, 0.5938], ["Si", 0.1646, 0.8302, 0.5927], ["Si", 0.0067, 0.0002, 0.595], ["Si", 0.1651, 0.3337, 0.594], ["Si", 0.3352, 0.6691, 0.5938], ["Si", 0.3365, 0.1742, 0.5927], ["Si", 0.4981, 0.5017, 0.5935], ["Si", 0.6689, 0.8371, 0.595], ["Si", 0.4992, 0.0061, 0.5945], ["Si", 0.6673, 0.3398, 0.5935], ["Si", 0.8342, 0.6691, 0.593], ["Si", 0.8312, 0.1717, 0.594], ["C", 0.1685, 0.6669, 0.5795], ["C", 0.3321, 0.0023, 0.5805], ["C", 0.1675, 0.1691, 0.58], ["C", 0.3317, 0.501, 0.58], ["C", 0.5022, 0.8385, 0.5811], ["C", 0.5018, 0.3381, 0.5792], ["C", 0.6663, 0.6697, 0.5803], ["C", 0.8369, 0.0035, 0.5818], ["C", 0.6649, 0.1699, 0.5801], ["C", 0.8352, 0.5029, 0.5797], ["C", 0.0006, 0.8341, 0.5794], ["C", 0.9996, 0.335, 0.5802], ["Si", 0.1669, 0.6663, 0.5389], ["Si", 0.3333, 0.0003, 0.5392], ["Si", 0.1665, 0.167, 0.5391], ["Si", 0.3327, 0.5, 0.5392], ["Si", 0.5005, 0.8344, 0.5395], ["Si", 0.5004, 0.3343, 0.5388], ["Si", 0.6664, 0.6673, 0.5393], ["Si", 0.8341, 0.0005, 0.5399], ["Si", 0.6661, 0.167, 0.5392], ["Si", 0.8337, 0.5004, 0.539], ["Si", 1.0, 0.8336, 0.5389], ["Si", 0.9999, 0.3336, 0.5392], ["C", 0.1667, 0.5, 0.5254], ["C", 0.3333, 0.8333, 0.5254], ["C", 0.1667, 1.0, 0.5254], ["C", 0.3333, 0.3333, 0.5254], ["C", 0.5, 0.6667, 0.5254], ["C", 0.5, 0.1667, 0.5254], ["C", 0.6667, 0.5, 0.5254], ["C", 0.8333, 0.8333, 0.5254], ["C", 0.6667, 1.0, 0.5254], ["C", 0.8333, 0.3333, 0.5254], ["C", 0.0, 0.6667, 0.5254], ["C", 0.0, 0.1667, 0.5254], ["Si", 0.1667, 0.5, 0.4844], ["Si", 0.3333, 0.8333, 0.4844], ["Si", 0.1667, 1.0, 0.4844], ["Si", 0.3333, 0.3333, 0.4844], ["Si", 0.5, 0.6667, 0.4844], ["Si", 0.5, 0.1667, 0.4844], ["Si", 0.6667, 0.5, 0.4844], ["Si", 0.8333, 0.8333, 0.4844], ["Si", 0.6667, 1.0, 0.4844], ["Si", 0.8333, 0.3333, 0.4844], ["Si", 0.0, 0.6667, 0.4844], ["Si", 0.0, 0.1667, 0.4844], ["C", 0.1667, 0.6667, 0.4707], ["C", 0.3333, 0.0, 0.4707], ["C", 0.1667, 0.1667, 0.4707], ["C", 0.3333, 0.5, 0.4707], ["C", 0.5, 0.8333, 0.4707], ["C", 0.5, 0.3333, 0.4707], ["C", 0.6667, 0.6667, 0.4707], ["C", 0.8333, 0.0, 0.4707], ["C", 0.6667, 0.1667, 0.4707], ["C", 0.8333, 0.5, 0.4707], ["C", 0.0, 0.8333, 0.4707], ["C", 0.0, 0.3333, 0.4707], ["Si", 0.1667, 0.6667, 0.4299], ["Si", 0.3333, 0.0, 0.4299], ["Si", 0.1667, 0.1667, 0.4299], ["Si", 0.3333, 0.5, 0.4299], ["Si", 0.5, 0.8333, 0.4299], ["Si", 0.5, 0.3333, 0.4299], ["Si", 0.6667, 0.6667, 0.4299], ["Si", 0.8333, 0.0, 0.4299], ["Si", 0.6667, 0.1667, 0.4299], ["Si", 0.8333, 0.5, 0.4299], ["Si", 0.0, 0.8333, 0.4299], ["Si", 0.0, 0.3333, 0.4299], ["C", 1.0, 0.5, 0.4164], ["C", 0.1667, 0.8333, 0.4164], ["C", 0.0, 0.0, 0.4164], ["C", 0.1667, 0.3333, 0.4164], ["C", 0.3333, 0.6667, 0.4164], ["C", 0.3333, 0.1667, 0.4164], ["C", 0.5, 0.5, 0.4164], ["C", 0.6667, 0.8333, 0.4164], ["C", 0.5, 1.0, 0.4164], ["C", 0.6667, 0.3333, 0.4164], ["C", 0.8333, 0.6667, 0.4164], ["C", 0.8333, 0.1667, 0.4164], ["Si", 1.0, 0.5, 0.3753], ["Si", 0.1667, 0.8333, 0.3753], ["Si", 0.0, 0.0, 0.3753], ["Si", 0.1667, 0.3333, 0.3753], ["Si", 0.3333, 0.6667, 0.3753], ["Si", 0.3333, 0.1667, 0.3753], ["Si", 0.5, 0.5, 0.3753], ["Si", 0.6667, 0.8333, 0.3753], ["Si", 0.5, 1.0, 0.3753], ["Si", 0.6667, 0.3333, 0.3753], ["Si", 0.8333, 0.6667, 0.3753], ["Si", 0.8333, 0.1667, 0.3753], ["C", 0.1667, 0.6667, 0.3617], ["C", 0.3333, 0.0, 0.3617], ["C", 0.1667, 0.1667, 0.3617], ["C", 0.3333, 0.5, 0.3617], ["C", 0.5, 0.8333, 0.3617], ["C", 0.5, 0.3333, 0.3617], ["C", 0.6667, 0.6667, 0.3617], ["C", 0.8333, 0.0, 0.3617], ["C", 0.6667, 0.1667, 0.3617], ["C", 0.8333, 0.5, 0.3617], ["C", 0.0, 0.8333, 0.3617], ["C", 0.0, 0.3333, 0.3617], ["H", 0.1667, 0.6667, 0.3385], ["H", 0.3333, 0.0, 0.3385], ["H", 0.1667, 0.1667, 0.3385], ["H", 0.3333, 0.5, 0.3385], ["H", 0.5, 0.8333, 0.3385], ["H", 0.5, 0.3333, 0.3385], ["H", 0.6667, 0.6667, 0.3385], ["H", 0.8333, 0.0, 0.3385], ["H", 0.6667, 0.1667, 0.3385], ["H", 0.8333, 0.5, 0.3385], ["H", 0.0, 0.8333, 0.3385], ["H", 0.0, 0.3333, 0.3385], ["Si", 0.9978, 0.495, 0.9982], ["Si", 0.1651, 0.836, 0.9998], ["Si", 0.0026, 0.0045, 0.9987], ["Si", 0.1736, 0.3377, 0.0001], ["Si", 0.3273, 0.6691, 0.0006], ["Si", 0.3377, 0.1699, 0.0014], ["Si", 0.5029, 0.4978, 0.0004], ["Si", 0.6588, 0.8276, 0.9993], ["Si", 0.4938, 0.996, 0.0011], ["Si", 0.6665, 0.3268, 0.9995], ["Si", 0.8329, 0.666, 0.9979], ["Si", 0.8294, 0.1622, 0.9995], ["C", 0.1603, 0.6655, 0.0134], ["C", 0.3304, 0.9995, 0.0146], ["C", 0.1678, 0.1684, 0.0135], ["C", 0.3368, 0.5042, 0.0135], ["C", 0.4967, 0.8314, 0.0141], ["C", 0.504, 0.3339, 0.0144], ["C", 0.6677, 0.6662, 0.0131], ["C", 0.8309, 0.9962, 0.0123], ["C", 0.6648, 0.1622, 0.014], ["C", 0.8329, 0.4985, 0.0121], ["C", 0.9978, 0.8348, 0.0124], ["C", 1.0, 0.3304, 0.0126], ["Si", 0.165, 0.6663, 0.0543], ["Si", 0.3326, 0.9997, 0.0549], ["Si", 0.1664, 0.1667, 0.0545], ["Si", 0.3341, 0.5009, 0.0545], ["Si", 0.4996, 0.8329, 0.0547], ["Si", 0.5012, 0.3337, 0.0548], ["Si", 0.6672, 0.6667, 0.0542], ["Si", 0.8329, 0.9992, 0.0539], ["Si", 0.6665, 0.166, 0.0546], ["Si", 0.8334, 0.5001, 0.0537], ["Si", 0.9993, 0.8335, 0.0539], ["Si", 0.9999, 0.3329, 0.054], ["C", 0.1667, 0.5, 0.068], ["C", 0.3333, 0.8333, 0.068], ["C", 0.1667, 1.0, 0.068], ["C", 0.3333, 0.3333, 0.068], ["C", 0.5, 0.6667, 0.068], ["C", 0.5, 0.1667, 0.068], ["C", 0.6667, 0.5, 0.068], ["C", 0.8333, 0.8333, 0.068], ["C", 0.6667, 1.0, 0.068], ["C", 0.8333, 0.3333, 0.068], ["C", 0.0, 0.6667, 0.068], ["C", 0.0, 0.1667, 0.068], ["Si", 0.1667, 0.5, 0.109], ["Si", 0.3333, 0.8333, 0.109], ["Si", 0.1667, 1.0, 0.109], ["Si", 0.3333, 0.3333, 0.109], ["Si", 0.5, 0.6667, 0.109], ["Si", 0.5, 0.1667, 0.109], ["Si", 0.6667, 0.5, 0.109], ["Si", 0.8333, 0.8333, 0.109], ["Si", 0.6667, 1.0, 0.109], ["Si", 0.8333, 0.3333, 0.109], ["Si", 0.0, 0.6667, 0.109], ["Si", 0.0, 0.1667, 0.109], ["C", 0.1667, 0.6667, 0.1227], ["C", 0.3333, 0.0, 0.1227], ["C", 0.1667, 0.1667, 0.1227], ["C", 0.3333, 0.5, 0.1227], ["C", 0.5, 0.8333, 0.1227], ["C", 0.5, 0.3333, 0.1227], ["C", 0.6667, 0.6667, 0.1227], ["C", 0.8333, 0.0, 0.1227], ["C", 0.6667, 0.1667, 0.1227], ["C", 0.8333, 0.5, 0.1227], ["C", 0.0, 0.8333, 0.1227], ["C", 0.0, 0.3333, 0.1227], ["Si", 0.1667, 0.6667, 0.1636], ["Si", 0.3333, 0.0, 0.1636], ["Si", 0.1667, 0.1667, 0.1636], ["Si", 0.3333, 0.5, 0.1636], ["Si", 0.5, 0.8333, 0.1636], ["Si", 0.5, 0.3333, 0.1636], ["Si", 0.6667, 0.6667, 0.1636], ["Si", 0.8333, 0.0, 0.1636], ["Si", 0.6667, 0.1667, 0.1636], ["Si", 0.8333, 0.5, 0.1636], ["Si", 0.0, 0.8333, 0.1636], ["Si", 0.0, 0.3333, 0.1636], ["C", 1.0, 0.5, 0.1771], ["C", 0.1667, 0.8333, 0.1771], ["C", 0.0, 0.0, 0.1771], ["C", 0.1667, 0.3333, 0.1771], ["C", 0.3333, 0.6667, 0.1771], ["C", 0.3333, 0.1667, 0.1771], ["C", 0.5, 0.5, 0.1771], ["C", 0.6667, 0.8333, 0.1771], ["C", 0.5, 1.0, 0.1771], ["C", 0.6667, 0.3333, 0.1771], ["C", 0.8333, 0.6667, 0.1771], ["C", 0.8333, 0.1667, 0.1771], ["Si", 1.0, 0.5, 0.2181], ["Si", 0.1667, 0.8333, 0.2181], ["Si", 0.0, 0.0, 0.2181], ["Si", 0.1667, 0.3333, 0.2181], ["Si", 0.3333, 0.6667, 0.2181], ["Si", 0.3333, 0.1667, 0.2181], ["Si", 0.5, 0.5, 0.2181], ["Si", 0.6667, 0.8333, 0.2181], ["Si", 0.5, 1.0, 0.2181], ["Si", 0.6667, 0.3333, 0.2181], ["Si", 0.8333, 0.6667, 0.2181], ["Si", 0.8333, 0.1667, 0.2181], ["C", 0.1667, 0.6667, 0.2318], ["C", 0.3333, 0.0, 0.2318], ["C", 0.1667, 0.1667, 0.2318], ["C", 0.3333, 0.5, 0.2318], ["C", 0.5, 0.8333, 0.2318], ["C", 0.5, 0.3333, 0.2318], ["C", 0.6667, 0.6667, 0.2318], ["C", 0.8333, 0.0, 0.2318], ["C", 0.6667, 0.1667, 0.2318], ["C", 0.8333, 0.5, 0.2318], ["C", 0.0, 0.8333, 0.2318], ["C", 0.0, 0.3333, 0.2318], ["H", 0.1667, 0.6667, 0.2549], ["H", 0.3333, 0.0, 0.2549], ["H", 0.1667, 0.1667, 0.2549], ["H", 0.3333, 0.5, 0.2549], ["H", 0.5, 0.8333, 0.2549], ["H", 0.5, 0.3333, 0.2549], ["H", 0.6667, 0.6667, 0.2549], ["H", 0.8333, 0.0, 0.2549], ["H", 0.6667, 0.1667, 0.2549], ["H", 0.8333, 0.5, 0.2549], ["H", 0.0, 0.8333, 0.2549], ["H", 0.0, 0.3333, 0.2549], ["Ca", 0.5283, 0.6722, 0.7349], ["O", 0.8224, 0.1812, 0.6293], ["La", 0.1135, 0.6702, 0.9298], ["O", 0.1953, 0.3532, 0.9647], ["O", 0.7739, 0.8457, 0.7423], ["Ca", 0.7299, 0.2809, 0.8627], ["O", 0.078, 0.8859, 0.6982], ["O", 0.3486, 0.18, 0.9666], ["O", 0.758, 0.0094, 0.9032], ["La", 0.2498, 0.0008, 0.6584], ["O", 0.6686, 0.3483, 0.6287], ["O", 0.4768, 0.9852, 0.9661], ["O", 0.7295, 0.401, 0.7465], ["La", 0.2791, 0.206, 0.799], ["O", 0.3441, 0.1878, 0.6281], ["O", 0.5527, 0.0298, 0.848], ["La", 0.9565, 0.2594, 0.7978], ["La", 0.4243, 0.346, 0.8727], ["La", 0.5993, 0.8511, 0.8676], ["O", 0.4692, 0.8495, 0.7476], ["O", 0.157, 0.8168, 0.628], ["O", 0.7646, 0.5932, 0.6913], ["O", 0.7234, 0.0374, 0.6863], ["Ca", 0.4846, 0.257, 0.736], ["La", 0.9503, 0.4283, 0.7351], ["O", 0.0528, 0.7908, 0.8383], ["O", 0.5089, 0.493, 0.9649], ["O", 0.9265, 0.5033, 0.8855], ["La", 0.0271, 0.0805, 0.8612], ["O", 0.3454, 0.823, 0.8991], ["O", 0.0594, 0.6826, 0.7458], ["La", 0.2844, 0.9092, 0.8601], ["Ca", 0.3595, 0.5756, 0.8015], ["O", 0.3402, 0.6715, 0.6295], ["Ca", 0.2408, 0.3781, 0.7352], ["O", 0.8348, 0.6708, 0.6283], ["Ca", 0.6594, 0.6476, 0.6561], ["O", 0.4469, 0.1028, 0.6979], ["O", 0.2807, 0.3992, 0.8357], ["Ca", 0.3427, 0.3424, 0.66], ["O", 0.9996, 0.4838, 0.9625], ["Ca", 0.6613, 0.4636, 0.9359], ["O", 0.2696, 0.7147, 0.8272], ["La", 0.2202, 0.0483, 0.932], ["La", 0.1213, 0.4898, 0.8616], ["O", 0.9555, 0.2128, 0.7429], ["O", 0.1631, 0.8458, 0.9643], ["O", 0.9457, 0.4264, 0.6866], ["Ca", 0.8395, 0.6684, 0.7358], ["O", 0.9481, 0.252, 0.8528], ["La", 0.669, 0.4253, 0.7955], ["La", 0.2738, 0.8662, 0.725], ["O", 0.0279, 0.0844, 0.8078], ["O", 0.4479, 0.4691, 0.7661], ["Ca", 0.9439, 0.1111, 0.6556], ["La", 0.5055, 0.9614, 0.7983], ["O", 0.4892, 0.4986, 0.6287], ["O", 0.6397, 0.8123, 0.9637], ["O", 0.8331, 0.6661, 0.7875], ["O", 0.1894, 0.4967, 0.9083], ["O", 0.6357, 0.4295, 0.8462], ["O", 0.7367, 0.0591, 0.7859], ["La", 0.0253, 0.0436, 0.7232], ["O", 0.8305, 0.6666, 0.962], ["La", 0.6198, 0.1064, 0.9324], ["O", 0.0072, 0.5079, 0.6292], ["O", 0.8862, 0.4341, 0.8128], ["O", 0.0264, 0.998, 0.6301], ["O", 0.237, 0.1634, 0.7483], ["O", 0.1603, 0.3304, 0.6299], ["O", 0.1478, 0.4732, 0.7728], ["La", 0.023, 0.2736, 0.9327], ["O", 0.0126, 0.0191, 0.9624], ["La", 0.7074, 0.2454, 0.6653], ["O", 0.6665, 0.3079, 0.9644], ["La", 0.0617, 0.6659, 0.7977], ["O", 0.3911, 0.5398, 0.6964], ["La", 0.9681, 0.6561, 0.6649], ["O", 0.8226, 0.1547, 0.9638], ["O", 0.0227, 0.842, 0.9026], ["O", 0.2614, 0.757, 0.6834], ["Ca", 0.7115, 0.0251, 0.7357], ["La", 0.5065, 0.8589, 0.6622], ["O", 0.4727, 0.17, 0.7838], ["La", 0.8184, 0.8493, 0.9316], ["O", 0.2802, 0.1272, 0.8482], ["La", 0.4119, 0.5918, 0.9359], ["O", 0.812, 0.862, 0.8516], ["O", 0.1376, 0.2252, 0.6897], ["O", 0.3115, 0.6758, 0.9654], ["O", 0.5662, 0.7829, 0.8153], ["O", 0.6672, 0.837, 0.631], ["La", 0.7974, 0.8606, 0.7982], ["O", 0.1706, 0.203, 0.9025], ["La", 0.8529, 0.6647, 0.8667], ["La", 0.1752, 0.5059, 0.663], ["O", 0.5511, 0.2556, 0.9013], ["O", 0.4943, 0.0148, 0.6309], ["O", 0.6246, 0.6347, 0.9024]]}, "structure_after_r2scan": {"lattice_angstrom": [[9.228, 5.328, 0.0], [-9.228, 5.328, 0.0], [0.0, 0.0, 46.178]], "sites_fractional": [["Si", 0.0013, 0.5013, 0.5932], ["Si", 0.1641, 0.829, 0.5929], ["Si", 0.0056, 0.9979, 0.5939], ["Si", 0.1653, 0.3315, 0.5936], ["Si", 0.334, 0.6667, 0.5932], ["Si", 0.3361, 0.1714, 0.5929], ["Si", 0.4974, 0.4999, 0.5934], ["Si", 0.6688, 0.8367, 0.5946], ["Si", 0.4997, 0.0057, 0.5938], ["Si", 0.6678, 0.3389, 0.5934], ["Si", 0.834, 0.668, 0.5924], ["Si", 0.8322, 0.1707, 0.5936], ["C", 0.1682, 0.6664, 0.5795], ["C", 0.3316, 0.0005, 0.5805], ["C", 0.1678, 0.1674, 0.5798], ["C", 0.3316, 0.4995, 0.5799], ["C", 0.5014, 0.8371, 0.581], ["C", 0.5014, 0.3362, 0.5795], ["C", 0.6657, 0.6684, 0.5804], ["C", 0.8366, 0.0027, 0.5814], ["C", 0.666, 0.1697, 0.58], ["C", 0.8351, 0.5019, 0.5796], ["C", 0.0005, 0.8322, 0.5791], ["C", 0.0001, 0.334, 0.58], ["Si", 0.1668, 0.6664, 0.5388], ["Si", 0.3329, 0.9999, 0.5392], ["Si", 0.1667, 0.1668, 0.539], ["Si", 0.3327, 0.4996, 0.539], ["Si", 0.5004, 0.8342, 0.5394], ["Si", 0.5003, 0.3339, 0.5389], ["Si", 0.6663, 0.667, 0.5392], ["Si", 0.834, 0.0004, 0.5396], ["Si", 0.6664, 0.1671, 0.5391], ["Si", 0.8336, 0.5001, 0.5389], ["Si", 0.0001, 0.8331, 0.5387], ["Si", 0.0001, 0.3333, 0.5391], ["C", 0.1667, 0.5, 0.5254], ["C", 0.3333, 0.8333, 0.5254], ["C", 0.1667, 1.0, 0.5254], ["C", 0.3333, 0.3333, 0.5254], ["C", 0.5, 0.6667, 0.5254], ["C", 0.5, 0.1667, 0.5254], ["C", 0.6667, 0.5, 0.5254], ["C", 0.8333, 0.8333, 0.5254], ["C", 0.6667, 1.0, 0.5254], ["C", 0.8333, 0.3333, 0.5254], ["C", 0.0, 0.6667, 0.5254], ["C", 0.0, 0.1667, 0.5254], ["Si", 0.1667, 0.5, 0.4844], ["Si", 0.3333, 0.8333, 0.4844], ["Si", 0.1667, 1.0, 0.4844], ["Si", 0.3333, 0.3333, 0.4844], ["Si", 0.5, 0.6667, 0.4844], ["Si", 0.5, 0.1667, 0.4844], ["Si", 0.6667, 0.5, 0.4844], ["Si", 0.8333, 0.8333, 0.4844], ["Si", 0.6667, 1.0, 0.4844], ["Si", 0.8333, 0.3333, 0.4844], ["Si", 0.0, 0.6667, 0.4844], ["Si", 0.0, 0.1667, 0.4844], ["C", 0.1667, 0.6667, 0.4707], ["C", 0.3333, 0.0, 0.4707], ["C", 0.1667, 0.1667, 0.4707], ["C", 0.3333, 0.5, 0.4707], ["C", 0.5, 0.8333, 0.4707], ["C", 0.5, 0.3333, 0.4707], ["C", 0.6667, 0.6667, 0.4707], ["C", 0.8333, 0.0, 0.4707], ["C", 0.6667, 0.1667, 0.4707], ["C", 0.8333, 0.5, 0.4707], ["C", 0.0, 0.8333, 0.4707], ["C", 0.0, 0.3333, 0.4707], ["Si", 0.1667, 0.6667, 0.4299], ["Si", 0.3333, 0.0, 0.4299], ["Si", 0.1667, 0.1667, 0.4299], ["Si", 0.3333, 0.5, 0.4299], ["Si", 0.5, 0.8333, 0.4299], ["Si", 0.5, 0.3333, 0.4299], ["Si", 0.6667, 0.6667, 0.4299], ["Si", 0.8333, 0.0, 0.4299], ["Si", 0.6667, 0.1667, 0.4299], ["Si", 0.8333, 0.5, 0.4299], ["Si", 0.0, 0.8333, 0.4299], ["Si", 0.0, 0.3333, 0.4299], ["C", 1.0, 0.5, 0.4164], ["C", 0.1667, 0.8333, 0.4164], ["C", 0.0, 0.0, 0.4164], ["C", 0.1667, 0.3333, 0.4164], ["C", 0.3333, 0.6667, 0.4164], ["C", 0.3333, 0.1667, 0.4164], ["C", 0.5, 0.5, 0.4164], ["C", 0.6667, 0.8333, 0.4164], ["C", 0.5, 1.0, 0.4164], ["C", 0.6667, 0.3333, 0.4164], ["C", 0.8333, 0.6667, 0.4164], ["C", 0.8333, 0.1667, 0.4164], ["Si", 1.0, 0.5, 0.3753], ["Si", 0.1667, 0.8333, 0.3753], ["Si", 0.0, 0.0, 0.3753], ["Si", 0.1667, 0.3333, 0.3753], ["Si", 0.3333, 0.6667, 0.3753], ["Si", 0.3333, 0.1667, 0.3753], ["Si", 0.5, 0.5, 0.3753], ["Si", 0.6667, 0.8333, 0.3753], ["Si", 0.5, 1.0, 0.3753], ["Si", 0.6667, 0.3333, 0.3753], ["Si", 0.8333, 0.6667, 0.3753], ["Si", 0.8333, 0.1667, 0.3753], ["C", 0.1667, 0.6667, 0.3617], ["C", 0.3333, 0.0, 0.3617], ["C", 0.1667, 0.1667, 0.3617], ["C", 0.3333, 0.5, 0.3617], ["C", 0.5, 0.8333, 0.3617], ["C", 0.5, 0.3333, 0.3617], ["C", 0.6667, 0.6667, 0.3617], ["C", 0.8333, 0.0, 0.3617], ["C", 0.6667, 0.1667, 0.3617], ["C", 0.8333, 0.5, 0.3617], ["C", 0.0, 0.8333, 0.3617], ["C", 0.0, 0.3333, 0.3617], ["H", 0.1667, 0.6667, 0.3385], ["H", 0.3333, 0.0, 0.3385], ["H", 0.1667, 0.1667, 0.3385], ["H", 0.3333, 0.5, 0.3385], ["H", 0.5, 0.8333, 0.3385], ["H", 0.5, 0.3333, 0.3385], ["H", 0.6667, 0.6667, 0.3385], ["H", 0.8333, 0.0, 0.3385], ["H", 0.6667, 0.1667, 0.3385], ["H", 0.8333, 0.5, 0.3385], ["H", 0.0, 0.8333, 0.3385], ["H", 0.0, 0.3333, 0.3385], ["Si", 0.9971, 0.4935, 0.9988], ["Si", 0.164, 0.834, 0.0003], ["Si", 0.003, 0.0039, 0.999], ["Si", 0.1736, 0.3369, 0.0006], ["Si", 0.3275, 0.6688, 0.0008], ["Si", 0.3363, 0.1683, 0.001], ["Si", 0.5038, 0.4961, 0.001], ["Si", 0.6583, 0.8267, 0.9997], ["Si", 0.4938, 0.9956, 0.0012], ["Si", 0.6659, 0.3256, 0.9999], ["Si", 0.8332, 0.665, 0.9985], ["Si", 0.8307, 0.1619, 0.9994], ["C", 0.1603, 0.6642, 0.0135], ["C", 0.3302, 0.9987, 0.0144], ["C", 0.168, 0.1679, 0.0136], ["C", 0.3375, 0.5039, 0.0134], ["C", 0.4965, 0.8311, 0.0142], ["C", 0.5028, 0.3314, 0.0145], ["C", 0.6678, 0.6654, 0.0133], ["C", 0.8309, 0.9956, 0.0122], ["C", 0.6654, 0.1614, 0.0139], ["C", 0.8324, 0.4973, 0.0123], ["C", 0.9977, 0.834, 0.0127], ["C", 0.0002, 0.3296, 0.0128], ["Si", 0.165, 0.6661, 0.0544], ["Si", 0.3325, 0.9996, 0.0548], ["Si", 0.1665, 0.1665, 0.0545], ["Si", 0.3344, 0.501, 0.0545], ["Si", 0.4995, 0.8328, 0.0547], ["Si", 0.5008, 0.333, 0.0548], ["Si", 0.6672, 0.6666, 0.0543], ["Si", 0.8328, 0.9989, 0.0539], ["Si", 0.6666, 0.1657, 0.0545], ["Si", 0.8332, 0.4997, 0.0538], ["Si", 0.9992, 0.8334, 0.0541], ["Si", 0.9998, 0.3325, 0.0541], ["C", 0.1667, 0.5, 0.068], ["C", 0.3333, 0.8333, 0.068], ["C", 0.1667, 1.0, 0.068], ["C", 0.3333, 0.3333, 0.068], ["C", 0.5, 0.6667, 0.068], ["C", 0.5, 0.1667, 0.068], ["C", 0.6667, 0.5, 0.068], ["C", 0.8333, 0.8333, 0.068], ["C", 0.6667, 1.0, 0.068], ["C", 0.8333, 0.3333, 0.068], ["C", 0.0, 0.6667, 0.068], ["C", 0.0, 0.1667, 0.068], ["Si", 0.1667, 0.5, 0.109], ["Si", 0.3333, 0.8333, 0.109], ["Si", 0.1667, 1.0, 0.109], ["Si", 0.3333, 0.3333, 0.109], ["Si", 0.5, 0.6667, 0.109], ["Si", 0.5, 0.1667, 0.109], ["Si", 0.6667, 0.5, 0.109], ["Si", 0.8333, 0.8333, 0.109], ["Si", 0.6667, 1.0, 0.109], ["Si", 0.8333, 0.3333, 0.109], ["Si", 0.0, 0.6667, 0.109], ["Si", 0.0, 0.1667, 0.109], ["C", 0.1667, 0.6667, 0.1227], ["C", 0.3333, 0.0, 0.1227], ["C", 0.1667, 0.1667, 0.1227], ["C", 0.3333, 0.5, 0.1227], ["C", 0.5, 0.8333, 0.1227], ["C", 0.5, 0.3333, 0.1227], ["C", 0.6667, 0.6667, 0.1227], ["C", 0.8333, 0.0, 0.1227], ["C", 0.6667, 0.1667, 0.1227], ["C", 0.8333, 0.5, 0.1227], ["C", 0.0, 0.8333, 0.1227], ["C", 0.0, 0.3333, 0.1227], ["Si", 0.1667, 0.6667, 0.1636], ["Si", 0.3333, 0.0, 0.1636], ["Si", 0.1667, 0.1667, 0.1636], ["Si", 0.3333, 0.5, 0.1636], ["Si", 0.5, 0.8333, 0.1636], ["Si", 0.5, 0.3333, 0.1636], ["Si", 0.6667, 0.6667, 0.1636], ["Si", 0.8333, 0.0, 0.1636], ["Si", 0.6667, 0.1667, 0.1636], ["Si", 0.8333, 0.5, 0.1636], ["Si", 0.0, 0.8333, 0.1636], ["Si", 0.0, 0.3333, 0.1636], ["C", 1.0, 0.5, 0.1771], ["C", 0.1667, 0.8333, 0.1771], ["C", 0.0, 0.0, 0.1771], ["C", 0.1667, 0.3333, 0.1771], ["C", 0.3333, 0.6667, 0.1771], ["C", 0.3333, 0.1667, 0.1771], ["C", 0.5, 0.5, 0.1771], ["C", 0.6667, 0.8333, 0.1771], ["C", 0.5, 1.0, 0.1771], ["C", 0.6667, 0.3333, 0.1771], ["C", 0.8333, 0.6667, 0.1771], ["C", 0.8333, 0.1667, 0.1771], ["Si", 1.0, 0.5, 0.2181], ["Si", 0.1667, 0.8333, 0.2181], ["Si", 0.0, 0.0, 0.2181], ["Si", 0.1667, 0.3333, 0.2181], ["Si", 0.3333, 0.6667, 0.2181], ["Si", 0.3333, 0.1667, 0.2181], ["Si", 0.5, 0.5, 0.2181], ["Si", 0.6667, 0.8333, 0.2181], ["Si", 0.5, 1.0, 0.2181], ["Si", 0.6667, 0.3333, 0.2181], ["Si", 0.8333, 0.6667, 0.2181], ["Si", 0.8333, 0.1667, 0.2181], ["C", 0.1667, 0.6667, 0.2318], ["C", 0.3333, 0.0, 0.2318], ["C", 0.1667, 0.1667, 0.2318], ["C", 0.3333, 0.5, 0.2318], ["C", 0.5, 0.8333, 0.2318], ["C", 0.5, 0.3333, 0.2318], ["C", 0.6667, 0.6667, 0.2318], ["C", 0.8333, 0.0, 0.2318], ["C", 0.6667, 0.1667, 0.2318], ["C", 0.8333, 0.5, 0.2318], ["C", 0.0, 0.8333, 0.2318], ["C", 0.0, 0.3333, 0.2318], ["H", 0.1667, 0.6667, 0.2549], ["H", 0.3333, 0.0, 0.2549], ["H", 0.1667, 0.1667, 0.2549], ["H", 0.3333, 0.5, 0.2549], ["H", 0.5, 0.8333, 0.2549], ["H", 0.5, 0.3333, 0.2549], ["H", 0.6667, 0.6667, 0.2549], ["H", 0.8333, 0.0, 0.2549], ["H", 0.6667, 0.1667, 0.2549], ["H", 0.8333, 0.5, 0.2549], ["H", 0.0, 0.8333, 0.2549], ["H", 0.0, 0.3333, 0.2549], ["Ca", 0.5359, 0.6553, 0.734], ["O", 0.8256, 0.1791, 0.6291], ["La", 0.1126, 0.6621, 0.9311], ["O", 0.1968, 0.3545, 0.9651], ["O", 0.7815, 0.8346, 0.7421], ["Ca", 0.7356, 0.278, 0.8618], ["O", 0.0621, 0.8502, 0.7016], ["O", 0.3451, 0.1775, 0.966], ["O", 0.7609, 0.0031, 0.9029], ["La", 0.2273, 0.9981, 0.6595], ["O", 0.671, 0.3493, 0.6289], ["O", 0.4766, 0.9855, 0.9661], ["O", 0.7288, 0.3801, 0.7459], ["La", 0.289, 0.2027, 0.8007], ["O", 0.3428, 0.1806, 0.6285], ["O", 0.5572, 0.0179, 0.8476], ["La", 0.9602, 0.2465, 0.7991], ["La", 0.4346, 0.3469, 0.8744], ["La", 0.6164, 0.845, 0.8667], ["O", 0.4755, 0.8331, 0.7479], ["O", 0.1561, 0.8154, 0.6285], ["O", 0.7513, 0.5846, 0.6912], ["O", 0.7148, 0.0224, 0.686], ["Ca", 0.4822, 0.2323, 0.7359], ["La", 0.9502, 0.4125, 0.7351], ["O", 0.057, 0.7872, 0.8373], ["O", 0.5136, 0.4894, 0.9654], ["O", 0.9387, 0.5036, 0.8845], ["La", 0.0378, 0.0651, 0.8624], ["O", 0.3189, 0.8783, 0.9059], ["O", 0.067, 0.6652, 0.748], ["La", 0.2928, 0.9056, 0.8594], ["Ca", 0.3698, 0.5697, 0.803], ["O", 0.3369, 0.6658, 0.629], ["Ca", 0.2453, 0.3715, 0.7396], ["O", 0.8343, 0.6702, 0.6279], ["Ca", 0.6609, 0.6513, 0.6548], ["O", 0.4326, 0.0768, 0.6981], ["O", 0.295, 0.3923, 0.8361], ["Ca", 0.3454, 0.3374, 0.6599], ["O", 0.9976, 0.4809, 0.963], ["Ca", 0.6687, 0.4644, 0.9366], ["O", 0.2721, 0.6973, 0.8293], ["La", 0.2297, 0.0346, 0.9317], ["La", 0.1274, 0.4737, 0.8618], ["O", 0.9691, 0.2056, 0.7413], ["O", 0.1581, 0.8388, 0.9647], ["O", 0.9401, 0.4145, 0.6867], ["Ca", 0.8528, 0.6622, 0.7342], ["O", 0.9549, 0.2382, 0.853], ["La", 0.6675, 0.4158, 0.7943], ["La", 0.2769, 0.8441, 0.7244], ["O", 0.0376, 0.0752, 0.8073], ["O", 0.4578, 0.4626, 0.7685], ["Ca", 0.925, 0.0832, 0.6552], ["La", 0.5155, 0.9522, 0.7977], ["O", 0.4884, 0.4969, 0.6288], ["O", 0.6363, 0.809, 0.964], ["O", 0.8379, 0.6531, 0.7864], ["O", 0.2059, 0.5093, 0.9077], ["O", 0.6387, 0.4245, 0.8449], ["O", 0.7455, 0.0504, 0.7846], ["La", 0.0358, 0.0312, 0.7243], ["O", 0.8322, 0.6655, 0.9623], ["La", 0.6218, 0.1065, 0.9331], ["O", 0.0069, 0.5048, 0.6288], ["O", 0.8801, 0.4147, 0.8127], ["O", 0.0219, 0.9904, 0.629], ["O", 0.2463, 0.1608, 0.7496], ["O", 0.1615, 0.3263, 0.6296], ["O", 0.1511, 0.4579, 0.7765], ["La", 0.0314, 0.2685, 0.933], ["O", 0.0135, 0.0193, 0.9626], ["La", 0.7011, 0.2332, 0.6638], ["O", 0.6661, 0.3066, 0.9647], ["La", 0.0613, 0.6457, 0.7991], ["O", 0.3688, 0.5081, 0.6995], ["La", 0.958, 0.6405, 0.6638], ["O", 0.828, 0.1559, 0.9634], ["O", 0.005, 0.8506, 0.9004], ["O", 0.2508, 0.7315, 0.6835], ["Ca", 0.7168, 0.0103, 0.7346], ["La", 0.4945, 0.855, 0.6602], ["O", 0.4725, 0.1512, 0.7841], ["La", 0.824, 0.852, 0.9335], ["O", 0.2906, 0.1206, 0.8491], ["La", 0.4194, 0.5908, 0.9378], ["O", 0.818, 0.8549, 0.8498], ["O", 0.1369, 0.158, 0.6837], ["O", 0.3112, 0.6742, 0.9653], ["O", 0.5775, 0.7762, 0.8146], ["O", 0.6693, 0.8404, 0.6307], ["La", 0.8078, 0.8515, 0.797], ["O", 0.1799, 0.203, 0.9021], ["La", 0.8557, 0.6588, 0.8668], ["La", 0.1705, 0.4956, 0.6616], ["O", 0.5721, 0.2666, 0.9009], ["O", 0.4991, 0.0177, 0.6301], ["O", 0.6186, 0.6267, 0.9003]]}, "definitions": "The barrier for holes is the channel's valence edge less the insulator's, and that for electrons is the insulator's conduction edge less the channel's. By our own rule, the glass's valence edge passes over one filled level for every 20 anions, which in oxides usually puts it 0.2 to 0.7 eV under the highest, and with nitrogen can put it further. Its conduction edge passes over up to as many empty levels that are spread over fewer than ten atoms.", "run_times": ["r²SCAN and HSE06 on the channel's crystal (8 atoms): 8 s on 16 vCPUs (Intel Xeon).", "melt, quench and vibrations of the glass with PET-MAD, 6 runs (94 atoms): 1,163 to 2,725 s each on 4 vCPUs (AMD EPYC, Intel Xeon).", "r²SCAN relaxation of the glass in the DFT code, 6 runs (94 atoms): 136 to 873 s each on 16 vCPUs (AMD EPYC, Intel Xeon).", "levels of the glass in the DFT code, once with HSE06 and twice with dielectric-dependent PBE0, 6 runs (94 atoms): 455 to 808 s each on 16 vCPUs (AMD EPYC, Intel Xeon).", "melt and quench of the insulator on the channel with PET-MAD, 10 runs (267 atoms): 797 to 1,412 s each on 16 vCPUs (AMD EPYC, Intel Xeon).", "r²SCAN relaxation of the stack in the DFT code, 10 runs (363 atoms): 233 to 572 s each on 16 vCPUs (AMD EPYC, Intel Xeon)."]}